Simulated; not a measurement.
{"material": "LaSe on 3C-SiC(001)", "family": "contacts to silicon carbide", "design": {"semiconductor": "3C-SiC", "face": "(001)", "contact": "LaSe"}, "name": "LaSe on 3C-SiC(001)", "semiconductor": "3C-SiC", "semiconductor_face": "(001)", "contact": "LaSe", "contact_structure": "relaxed from COD 1539378", "contact_space_group": "Fm-3m", "spin": "none, so any magnetic order is left out", "terminating_element": null, "segregated_element": null, "method": "Periodic cells of alternating semiconductor and contact, each with two interfaces and its own orientation of the contact, which takes the strain. The learned potential PET-MAD chose each cell's endings and arrangement. Our DFT code then relaxed all but the semiconductor's middle in r²SCAN (PAW, 480 eV). A barrier joins r²SCAN's Fermi level to the bulk's HSE06 band edges through the electrostatic potential in that middle, with spin–orbit coupling in the valence edge. It and the interface energy are means of the cell's two interfaces. The interface energy is against the bulk semiconductor and the strained contact, whose strain energy is the learned potential's, at the chemical potentials given, which are in the middle of any range that is left free, and against the pure element for any added atoms. That with no reservoir has each cell at the potentials that favour it least, of those that the two crystals allow. A relaxation has settled once its forces are under 0.12 eV/Å and the next step promises under 0.03 eV, or once they are under 0.35 eV/Å and two steps have gained under 0.03 eV.", "check_against_measurements": {"summary": "This method failed its comparison with measurements on such contacts. Against 8 published barriers of cleanly laid or reacted contacts on bare 6H-SiC, it was 0.39 eV off (root mean square), and 0.18 eV too high on average. Seven more, on oxygen-covered 3C-SiC, were 0.71 eV too low. Over all 15, the difference between two contacts was 0.51 eV off, which is worse than the 0.41 eV of predicting none, and had the right sign in only 12 of 23 pairs that differ by 0.2 eV or more. Most compounds, and interface energies, are unchecked. The calculated gaps are 0.11 to 0.14 eV under the measured ones in Hara's thesis (Kyoto University). So these values are this method's, and aren't known to be a real contact's.", "properties": {}}, "notes": ["with one cell, the barrier is that of the arrangement found, and another search could give a different one", "every interface is clean and at 0 K; the search lets the outer 3 to 4 Å of each crystal mix, which for a reactive metal can take up most or all of the contact, as that may be only 11 Å thick", "the search is short and can miss the lowest arrangement, and the barriers have no image lowering or band bending", "the k-mesh is shifted to leave out the zone's centre, so states at a band's very edge aren't sampled; a negative barrier means that the Fermi level lies in the band, and its size is rough", "VASP supplied the band edges' small steps from the k-mesh to the true extrema, and the spin–orbit shift"], "electron_barrier_eV": 0.91, "hole_barrier_eV": 1.31, "hse06_band_gap_eV": 2.22, "interface_energy_J_per_m2": 1.67, "interface_energy_with_no_reservoir_J_per_m2": 1.97, "values_are": "means over the cells", "cells_without_a_result": 0, "barrier_standard_error_eV": 0.27, "barrier_standard_error_is": "from the 0.27 eV by which such a contact's cells usually scatter", "chemical_potentials_against_the_elements_eV": {"Si": -0.36, "C": -0.36, "La": -2.26, "Se": -2.26}, "cells": [{"contact_face": "(100)", "contact_strains_percent": [0.8, 0.8], "area_angstrom2": 37.9, "formula": "C36La10Se10Si40", "electron_barrier_eV": 0.91, "hole_barrier_eV": 1.31, "interface_energy_J_per_m2": 1.67, "k_mesh": [4, 4, 1], "largest_force_eV_per_angstrom": 0.074, "relaxation_settled": true, "thickest_mixed_layer_angstrom": 0.0, "contact_atoms": 20, "contact_atoms_over_3.6_angstrom_from_the_semiconductors": 16, "structure_from_the_learned_potential": {"lattice_angstrom": [[6.157, 0.0, 0.0], [0.0, 6.157, 0.0], [1.543, 1.52, 37.997]], "species": ["Se", "Se", "La", "La", "Si", "Si", "Si", "Si", "C", "C", "C", "C", "Si", "Si", "Si", "Si", "C", "C", "C", "C", "Si", "Si", "Si", "Si", "C", "C", "C", "C", "Si", "Si", "Si", "Si", "C", "C", "C", "C", "Si", "Si", "Si", "Si", "C", "C", "C", "C", "Si", "Si", "Si", "Si", "C", "C", "C", "C", "Si", "Si", "Si", "Si", "C", "C", "C", "C", "Si", "Si", "Si", "Si", "C", "C", "C", "C", "Si", "Si", "Si", "Si", "C", "C", "C", "C", "Si", "Si", "Si", "Si", "La", "La", "Se", "Se", "La", "La", "Se", "Se", "La", "La", "Se", "Se", "La", "La", "Se", "Se"], "cartesian_positions_angstrom": [[-0.0, 3.076, -13.584], [3.076, 6.156, -13.581], [3.072, 3.08, -12.84], [-0.006, 6.154, -12.534], [4.359, 4.591, -10.344], [1.796, 4.592, -10.342], [1.795, 1.575, -10.344], [4.363, 1.576, -10.345], [1.552, 6.163, -9.285], [4.603, 6.163, -9.285], [4.612, 3.084, -9.229], [1.544, 3.083, -9.228], [6.156, 0.004, -8.214], [-0.0, 3.083, -8.185], [3.078, 0.004, -8.162], [3.079, 3.083, -8.135], [-0.001, 4.63, -7.1], [-0.001, 1.535, -7.099], [3.078, 4.629, -7.066], [3.078, 1.536, -7.067], [4.624, 4.624, -5.991], [1.533, 4.624, -5.992], [4.624, 1.537, -5.991], [1.533, 1.537, -5.991], [1.536, 0.002, -4.897], [1.536, 3.08, -4.903], [4.621, 0.002, -4.897], [4.621, 3.08, -4.903], [3.079, 3.079, -3.81], [3.079, 0.0, -3.81], [6.157, 3.079, -3.81], [6.157, 0.0, -3.81], [3.079, 4.618, -2.721], [3.079, 1.539, -2.721], [6.157, 4.618, -2.721], [6.157, 1.539, -2.721], [4.618, 1.539, -1.633], [4.618, 4.618, -1.633], [1.539, 1.539, -1.633], [1.539, 4.618, -1.633], [4.618, 3.079, -0.544], [4.618, 0.0, -0.544], [1.539, 3.079, -0.544], [1.539, 0.0, -0.544], [0.0, 0.0, 0.544], [0.0, 3.079, 0.544], [3.079, 0.0, 0.544], [3.079, 3.079, 0.544], [0.0, 1.539, 1.633], [0.0, 4.618, 1.633], [3.079, 1.539, 1.633], [3.079, 4.618, 1.633], [1.539, 4.618, 2.721], [1.539, 1.539, 2.721], [4.618, 4.618, 2.721], [4.618, 1.539, 2.721], [1.539, 0.0, 3.81], [1.539, 3.079, 3.81], [4.618, 0.0, 3.81], [4.618, 3.079, 3.81], [3.075, 3.072, 4.901], [3.075, 0.003, 4.901], [6.161, 3.072, 4.901], [6.161, 0.003, 4.901], [3.072, 4.616, 5.977], [0.006, 4.615, 5.977], [3.071, 1.537, 6.007], [0.008, 1.537, 6.007], [4.618, 4.614, 7.047], [1.539, 4.614, 7.074], [4.619, 1.536, 7.093], [1.54, 1.536, 7.124], [4.618, 6.15, 8.137], [4.617, 3.079, 8.138], [1.54, 6.141, 8.198], [1.538, 3.087, 8.197], [3.114, 5.891, 9.252], [6.124, 5.894, 9.252], [3.112, 3.334, 9.255], [6.123, 3.331, 9.255], [1.54, 1.531, 11.429], [4.618, 4.608, 11.765], [1.543, 4.606, 12.496], [4.62, 1.526, 12.501], [4.62, 1.526, 15.394], [1.54, 4.605, 15.404], [4.618, 4.604, 15.346], [1.541, 1.525, 15.379], [1.545, 1.522, 18.459], [4.624, 4.601, 18.454], [1.544, 4.6, 18.462], [4.623, 1.522, 18.461], [4.627, 1.521, 21.513], [1.547, 4.6, 21.522], [4.626, 4.599, 21.57], [1.548, 1.52, 21.549]]}, "structure_relaxed_in_r2scan": {"lattice_angstrom": [[6.157, 0.0, 0.0], [0.0, 6.157, 0.0], [1.543, 1.521, 37.892]], "species": ["Se", "Se", "La", "La", "Si", "Si", "Si", "Si", "C", "C", "C", "C", "Si", "Si", "Si", "Si", "C", "C", "C", "C", "Si", "Si", "Si", "Si", "C", "C", "C", "C", "Si", "Si", "Si", "Si", "C", "C", "C", "C", "Si", "Si", "Si", "Si", "C", "C", "C", "C", "Si", "Si", "Si", "Si", "C", "C", "C", "C", "Si", "Si", "Si", "Si", "C", "C", "C", "C", "Si", "Si", "Si", "Si", "C", "C", "C", "C", "Si", "Si", "Si", "Si", "C", "C", "C", "C", "Si", "Si", "Si", "Si", "La", "La", "Se", "Se", "La", "La", "Se", "Se", "La", "La", "Se", "Se", "La", "La", "Se", "Se"], "cartesian_positions_angstrom": [[-0.0, 3.078, -13.526], [3.078, 6.157, -13.492], [3.079, 3.078, -12.822], [-0.0, 6.158, -12.564], [4.408, 4.586, -10.361], [1.748, 4.586, -10.362], [1.749, 1.575, -10.361], [4.407, 1.576, -10.361], [1.553, 6.159, -9.299], [4.603, 6.159, -9.299], [4.617, 3.08, -9.239], [1.539, 3.08, -9.239], [6.156, 0.002, -8.215], [-0.001, 3.08, -8.183], [3.078, 0.001, -8.174], [3.078, 3.08, -8.147], [-0.0, 4.627, -7.101], [-0.0, 1.533, -7.101], [3.078, 4.626, -7.073], [3.078, 1.534, -7.073], [4.626, 4.624, -5.995], [1.531, 4.624, -5.994], [4.625, 1.535, -5.995], [1.531, 1.535, -5.994], [1.537, 0.001, -4.899], [1.536, 3.079, -4.906], [4.62, 0.001, -4.9], [4.62, 3.079, -4.906], [3.079, 3.079, -3.81], [3.079, 0.0, -3.81], [6.157, 3.079, -3.81], [6.157, 0.0, -3.81], [3.079, 4.618, -2.721], [3.079, 1.539, -2.721], [6.157, 4.618, -2.721], [6.157, 1.539, -2.721], [4.618, 1.539, -1.633], [4.618, 4.618, -1.633], [1.539, 1.539, -1.633], [1.539, 4.618, -1.633], [4.618, 3.079, -0.544], [4.618, 0.0, -0.544], [1.539, 3.079, -0.544], [1.539, 0.0, -0.544], [0.0, 0.0, 0.544], [0.0, 3.079, 0.544], [3.079, 0.0, 0.544], [3.079, 3.079, 0.544], [0.0, 1.539, 1.633], [0.0, 4.618, 1.633], [3.079, 1.539, 1.633], [3.079, 4.618, 1.633], [1.539, 4.618, 2.721], [1.539, 1.539, 2.721], [4.618, 4.618, 2.721], [4.618, 1.539, 2.721], [1.539, 0.0, 3.81], [1.539, 3.079, 3.81], [4.618, 0.0, 3.81], [4.618, 3.079, 3.81], [3.075, 3.072, 4.904], [3.075, 0.006, 4.904], [6.161, 3.072, 4.904], [6.161, 0.006, 4.904], [3.073, 4.617, 5.986], [0.006, 4.617, 5.985], [3.072, 1.539, 6.01], [0.007, 1.538, 6.01], [4.618, 4.616, 7.061], [1.54, 4.617, 7.085], [4.618, 1.538, 7.095], [1.539, 1.538, 7.124], [4.618, 6.156, 8.155], [4.618, 3.077, 8.155], [1.54, 6.141, 8.21], [1.54, 3.092, 8.209], [3.111, 5.952, 9.278], [6.125, 5.954, 9.278], [3.11, 3.277, 9.277], [6.126, 3.276, 9.277], [1.542, 1.532, 11.496], [4.62, 4.608, 11.735], [1.541, 4.609, 12.43], [4.62, 1.529, 12.466], [4.62, 1.525, 15.388], [1.541, 4.604, 15.368], [4.62, 4.604, 15.293], [1.541, 1.526, 15.318], [1.543, 1.523, 18.425], [4.622, 4.602, 18.428], [1.543, 4.602, 18.415], [4.622, 1.524, 18.431], [4.624, 1.522, 21.475], [1.545, 4.6, 21.457], [4.624, 4.6, 21.56], [1.545, 1.521, 21.536]]}}], "notes_on_the_results": {"notes": ["the search could add or remove atoms at the chemical potentials given, as if from a reservoir, and the interface energy includes what that gained; had the two crystals been their only source, with pure elements left over, the same cells would give 1.97 J/m², or less if those elements reacted in turn"]}, "run_times": ["structure search with the learned potential PET-MAD (96 atoms): 540 s on 16 vCPUs (AMD EPYC).", "r²SCAN relaxation in our DFT code (96 atoms): 37 s on 16 vCPUs (AMD EPYC).", "r²SCAN single point in our DFT code (96 atoms): 93 s on 16 vCPUs (AMD EPYC)."]}